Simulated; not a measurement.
{"material": "amorphous Si₀.₇Ta₀.₃O₂.₁₅ on GaN", "family": "amorphous insulators on GaN and silicon carbide", "design": {"channel": "GaN", "host": "Si", "guest": "Ta", "share": 0.3, "nitrogen": 0}, "what": "one periodic stack of amorphous Si₀.₇Ta₀.₃O₂.₁₅ and GaN(0001), with two interfaces", "formula": "Ga120Ta12H18N120O95Si28", "method": "Quenched from the melt with the learned potential PET-MAD, and partly relaxed in r²SCAN with the channel's inner planes held. The barriers use this stack's line-up, HSE06 edges for the channel, and dielectric-dependent PBE0 edges for the vibrating glass. The channel is two mirrored halves, whose backs are capped with hydrogen and face each other across a gap.", "check_against_measurements": {"summary": "Barriers for holes were compared with 18 photoemission values from three groups, mostly of simple oxides on GaN. A change of insulator within one group's values was 0.63 eV off, against 1.03 eV for predicting no change, but among the metal oxides alone it was hardly better than predicting no change. Barriers for electrons failed the same check (1.6 eV off, no better than no change), and oxynitrides, the interface's own dipole and the other properties are unchecked.", "properties": {"barrier for holes": {"bar": "missed, with an error in a change of 0.63 eV, where 0.5 was allowed and predicting no change gives 1.03", "least_change_taken_as_resolved": "0.65 eV"}}, "failed": {"barrier for electrons": "an error in a change of 1.63 eV, against a bar of 0.50 and 1.60 for predicting no change"}}, "known_limit": "Against 12 measured cases on GaN and SiC, ten of this method's conduction edges were within about 0.8 eV, as often high as low. MgO's was about 3 eV too low, and that of an oxide of Al and Ti 1.5 eV too high. So a change in the barrier for electrons between insulators was no better than predicting none.", "caveats": ["By our own rule, a cell is partly crystallised if its cations' strongest Bragg peak is over half a perfect crystal's. Glassy ones have 0.15 to 0.4 of it, and some lie between.", "The hybrid's gaps of these glasses can miss those of real films by about 2 eV either way. Silica's is 9.9 eV against a measured 8.9 (Afanas'ev and Stesmans, 2000), and MgO's barriers on GaN are 2.3 eV for holes and 0.1 for electrons, against a measured 1.2 and 2.8 (Supardan and colleagues, 2019)."], "against_photoemission": "This very pair wasn't compared. In the check's SiO₂ on GaN, the barrier for holes is within 0.1 eV of the median of 2 series of measurements (whose values span 1.2 eV). This design may miss by another amount.", "quench_ps": 13.8, "partly_crystallised": false, "strongest_bragg_peak_of_the_cations": 0.199, "barriers_ev": {"electrons": 2.662, "holes": 2.225}, "r2scan_gap_at_one_k_point_ev": 2.301, "largest_force_left_ev_angstrom": 0.077, "structure_from_learned_potential": {"lattice_angstrom": [[9.567, 5.524, 0.0], [-9.567, 5.524, 0.0], [0.0, 0.0, 49.053]], "sites_fractional": [["Ga", 0.0036, 0.4968, 0.5694], ["Ga", 0.1664, 0.8327, 0.5697], ["Ga", 0.9976, 0.9959, 0.5731], ["Ga", 0.1677, 0.3315, 0.5705], ["Ga", 0.3307, 0.6756, 0.5732], ["Ga", 0.3317, 0.1637, 0.5706], ["Ga", 0.4983, 0.4986, 0.5741], ["Ga", 0.6549, 0.8192, 0.5748], ["Ga", 0.5027, 0.9993, 0.5693], ["Ga", 0.6666, 0.3319, 0.5718], ["Ga", 0.8361, 0.6646, 0.5721], ["Ga", 0.8358, 0.1683, 0.5734], ["N", 0.1654, 0.668, 0.5573], ["N", 0.3328, 0.9986, 0.558], ["N", 0.164, 0.1629, 0.5588], ["N", 0.3337, 0.5054, 0.5609], ["N", 0.5018, 0.8322, 0.5582], ["N", 0.4986, 0.3335, 0.5589], ["N", 0.6662, 0.6604, 0.56], ["N", 0.826, 0.9925, 0.5621], ["N", 0.6729, 0.1695, 0.5582], ["N", 0.8345, 0.4973, 0.5592], ["N", 0.9999, 0.833, 0.5579], ["N", 0.0009, 0.3268, 0.557], ["Ga", 0.1672, 0.667, 0.5184], ["Ga", 0.3332, 0.9998, 0.5185], ["Ga", 0.1657, 0.1656, 0.519], ["Ga", 0.3339, 0.5015, 0.5199], ["Ga", 0.5007, 0.8328, 0.519], ["Ga", 0.5002, 0.334, 0.5193], ["Ga", 0.6665, 0.6659, 0.5198], ["Ga", 0.8316, 0.9987, 0.5206], ["Ga", 0.6687, 0.1679, 0.5189], ["Ga", 0.8333, 0.4998, 0.5192], ["Ga", 0.9998, 0.8334, 0.5188], ["Ga", 0.9996, 0.3316, 0.5183], ["N", 0.0, 0.5, 0.506], ["N", 0.1667, 0.8333, 0.506], ["N", 0.0, 0.0, 0.506], ["N", 0.1667, 0.3333, 0.506], ["N", 0.3333, 0.6667, 0.506], ["N", 0.3333, 0.1667, 0.506], ["N", 0.5, 0.5, 0.506], ["N", 0.6667, 0.8333, 0.506], ["N", 0.5, 0.0, 0.506], ["N", 0.6667, 0.3333, 0.506], ["N", 0.8333, 0.6667, 0.506], ["N", 0.8333, 0.1667, 0.506], ["Ga", 0.0, 0.5, 0.4661], ["Ga", 0.1667, 0.8333, 0.4661], ["Ga", 0.0, 0.0, 0.4661], ["Ga", 0.1667, 0.3333, 0.4661], ["Ga", 0.3333, 0.6667, 0.4661], ["Ga", 0.3333, 0.1667, 0.4661], ["Ga", 0.5, 0.5, 0.4661], ["Ga", 0.6667, 0.8333, 0.4661], ["Ga", 0.5, 0.0, 0.4661], ["Ga", 0.6667, 0.3333, 0.4661], ["Ga", 0.8333, 0.6667, 0.4661], ["Ga", 0.8333, 0.1667, 0.4661], ["N", 0.1667, 0.6667, 0.453], ["N", 0.3333, 1.0, 0.453], ["N", 0.1667, 0.1667, 0.453], ["N", 0.3333, 0.5, 0.453], ["N", 0.5, 0.8333, 0.453], ["N", 0.5, 0.3333, 0.453], ["N", 0.6667, 0.6667, 0.453], ["N", 0.8333, 1.0, 0.453], ["N", 0.6667, 0.1667, 0.453], ["N", 0.8333, 0.5, 0.453], ["N", 0.0, 0.8333, 0.453], ["N", 1.0, 0.3333, 0.453], ["Ga", 0.1667, 0.6667, 0.4131], ["Ga", 0.3333, 1.0, 0.4131], ["Ga", 0.1667, 0.1667, 0.4131], ["Ga", 0.3333, 0.5, 0.4131], ["Ga", 0.5, 0.8333, 0.4131], ["Ga", 0.5, 0.3333, 0.4131], ["Ga", 0.6667, 0.6667, 0.4131], ["Ga", 0.8333, 1.0, 0.4131], ["Ga", 0.6667, 0.1667, 0.4131], ["Ga", 0.8333, 0.5, 0.4131], ["Ga", 0.0, 0.8333, 0.4131], ["Ga", 1.0, 0.3333, 0.4131], ["N", 0.0, 0.5, 0.4001], ["N", 0.1667, 0.8333, 0.4001], ["N", 0.0, 0.0, 0.4001], ["N", 0.1667, 0.3333, 0.4001], ["N", 0.3333, 0.6667, 0.4001], ["N", 0.3333, 0.1667, 0.4001], ["N", 0.5, 0.5, 0.4001], ["N", 0.6667, 0.8333, 0.4001], ["N", 0.5, 0.0, 0.4001], ["N", 0.6667, 0.3333, 0.4001], ["N", 0.8333, 0.6667, 0.4001], ["N", 0.8333, 0.1667, 0.4001], ["Ga", 0.0, 0.5, 0.3602], ["Ga", 0.1667, 0.8333, 0.3602], ["Ga", 0.0, 0.0, 0.3602], ["Ga", 0.1667, 0.3333, 0.3602], ["Ga", 0.3333, 0.6667, 0.3602], ["Ga", 0.3333, 0.1667, 0.3602], ["Ga", 0.5, 0.5, 0.3602], ["Ga", 0.6667, 0.8333, 0.3602], ["Ga", 0.5, 0.0, 0.3602], ["Ga", 0.6667, 0.3333, 0.3602], ["Ga", 0.8333, 0.6667, 0.3602], ["Ga", 0.8333, 0.1667, 0.3602], ["N", 0.1667, 0.6667, 0.3471], ["N", 0.3333, 1.0, 0.3471], ["N", 0.1667, 0.1667, 0.3471], ["N", 0.3333, 0.5, 0.3471], ["N", 0.5, 0.8333, 0.3471], ["N", 0.5, 0.3333, 0.3471], ["N", 0.6667, 0.6667, 0.3471], ["N", 0.8333, 1.0, 0.3471], ["N", 0.6667, 0.1667, 0.3471], ["N", 0.8333, 0.5, 0.3471], ["N", 0.0, 0.8333, 0.3471], ["N", 1.0, 0.3333, 0.3471], ["H", 0.3333, 1.0, 0.3264], ["H", 0.1667, 0.1667, 0.3264], ["H", 0.3333, 0.5, 0.3264], ["H", 0.5, 0.8333, 0.3264], ["H", 0.6667, 0.6667, 0.3264], ["H", 0.6667, 0.1667, 0.3264], ["H", 0.8333, 0.5, 0.3264], ["H", 0.0, 0.8333, 0.3264], ["H", 1.0, 0.3333, 0.3264], ["Ga", 0.0028, 0.5024, 0.9983], ["Ga", 0.1642, 0.8342, 0.0054], ["Ga", 0.9976, 0.01, 0.9969], ["Ga", 0.166, 0.3375, 0.0011], ["Ga", 0.3395, 0.6715, 0.0005], ["Ga", 0.327, 0.1676, 0.0024], ["Ga", 0.4998, 0.501, 0.9998], ["Ga", 0.6711, 0.8359, 0.0018], ["Ga", 0.4996, 0.002, 0.0013], ["Ga", 0.661, 0.3329, 0.001], ["Ga", 0.8196, 0.656, 0.999], ["Ga", 0.8362, 0.1712, 0.9989], ["N", 0.1708, 0.6699, 0.0129], ["N", 0.3303, 0.9991, 0.015], ["N", 0.1628, 0.1693, 0.0138], ["N", 0.3347, 0.505, 0.0142], ["N", 0.503, 0.8376, 0.0131], ["N", 0.4975, 0.3339, 0.0139], ["N", 0.663, 0.6653, 0.0145], ["N", 0.8348, 0.0056, 0.0137], ["N", 0.6678, 0.1697, 0.0127], ["N", 0.8342, 0.4974, 0.0128], ["N", 0.9927, 0.8326, 0.0093], ["N", 0.9998, 0.3386, 0.0133], ["Ga", 0.1672, 0.6652, 0.0533], ["Ga", 0.3342, 0.0008, 0.0542], ["Ga", 0.1656, 0.1671, 0.053], ["Ga", 0.3339, 0.5004, 0.0531], ["Ga", 0.5006, 0.8336, 0.053], ["Ga", 0.5002, 0.3343, 0.0533], ["Ga", 0.6655, 0.6658, 0.0533], ["Ga", 0.8342, 0.0016, 0.0528], ["Ga", 0.6681, 0.1676, 0.0527], ["Ga", 0.8339, 0.4994, 0.0526], ["Ga", 0.9969, 0.8336, 0.0524], ["Ga", 0.9997, 0.334, 0.0526], ["N", 0.0, 0.5, 0.066], ["N", 0.1667, 0.8333, 0.066], ["N", 0.0, 0.0, 0.066], ["N", 0.1667, 0.3333, 0.066], ["N", 0.3333, 0.6667, 0.066], ["N", 0.3333, 0.1667, 0.066], ["N", 0.5, 0.5, 0.066], ["N", 0.6667, 0.8333, 0.066], ["N", 0.5, 0.0, 0.066], ["N", 0.6667, 0.3333, 0.066], ["N", 0.8333, 0.6667, 0.066], ["N", 0.8333, 0.1667, 0.066], ["Ga", 0.0, 0.5, 0.1059], ["Ga", 0.1667, 0.8333, 0.1059], ["Ga", 0.0, 0.0, 0.1059], ["Ga", 0.1667, 0.3333, 0.1059], ["Ga", 0.3333, 0.6667, 0.1059], ["Ga", 0.3333, 0.1667, 0.1059], ["Ga", 0.5, 0.5, 0.1059], ["Ga", 0.6667, 0.8333, 0.1059], ["Ga", 0.5, 0.0, 0.1059], ["Ga", 0.6667, 0.3333, 0.1059], ["Ga", 0.8333, 0.6667, 0.1059], ["Ga", 0.8333, 0.1667, 0.1059], ["N", 0.1667, 0.6667, 0.1189], ["N", 0.3333, 1.0, 0.1189], ["N", 0.1667, 0.1667, 0.1189], ["N", 0.3333, 0.5, 0.1189], ["N", 0.5, 0.8333, 0.1189], ["N", 0.5, 0.3333, 0.1189], ["N", 0.6667, 0.6667, 0.1189], ["N", 0.8333, 1.0, 0.1189], ["N", 0.6667, 0.1667, 0.1189], ["N", 0.8333, 0.5, 0.1189], ["N", 0.0, 0.8333, 0.1189], ["N", 1.0, 0.3333, 0.1189], ["Ga", 0.1667, 0.6667, 0.1588], ["Ga", 0.3333, 1.0, 0.1588], ["Ga", 0.1667, 0.1667, 0.1588], ["Ga", 0.3333, 0.5, 0.1588], ["Ga", 0.5, 0.8333, 0.1588], ["Ga", 0.5, 0.3333, 0.1588], ["Ga", 0.6667, 0.6667, 0.1588], ["Ga", 0.8333, 1.0, 0.1588], ["Ga", 0.6667, 0.1667, 0.1588], ["Ga", 0.8333, 0.5, 0.1588], ["Ga", 0.0, 0.8333, 0.1588], ["Ga", 1.0, 0.3333, 0.1588], ["N", 0.0, 0.5, 0.1719], ["N", 0.1667, 0.8333, 0.1719], ["N", 0.0, 0.0, 0.1719], ["N", 0.1667, 0.3333, 0.1719], ["N", 0.3333, 0.6667, 0.1719], ["N", 0.3333, 0.1667, 0.1719], ["N", 0.5, 0.5, 0.1719], ["N", 0.6667, 0.8333, 0.1719], ["N", 0.5, 0.0, 0.1719], ["N", 0.6667, 0.3333, 0.1719], ["N", 0.8333, 0.6667, 0.1719], ["N", 0.8333, 0.1667, 0.1719], ["Ga", 0.0, 0.5, 0.2118], ["Ga", 0.1667, 0.8333, 0.2118], ["Ga", 0.0, 0.0, 0.2118], ["Ga", 0.1667, 0.3333, 0.2118], ["Ga", 0.3333, 0.6667, 0.2118], ["Ga", 0.3333, 0.1667, 0.2118], ["Ga", 0.5, 0.5, 0.2118], ["Ga", 0.6667, 0.8333, 0.2118], ["Ga", 0.5, 0.0, 0.2118], ["Ga", 0.6667, 0.3333, 0.2118], ["Ga", 0.8333, 0.6667, 0.2118], ["Ga", 0.8333, 0.1667, 0.2118], ["N", 0.1667, 0.6667, 0.2248], ["N", 0.3333, 1.0, 0.2248], ["N", 0.1667, 0.1667, 0.2248], ["N", 0.3333, 0.5, 0.2248], ["N", 0.5, 0.8333, 0.2248], ["N", 0.5, 0.3333, 0.2248], ["N", 0.6667, 0.6667, 0.2248], ["N", 0.8333, 1.0, 0.2248], ["N", 0.6667, 0.1667, 0.2248], ["N", 0.8333, 0.5, 0.2248], ["N", 0.0, 0.8333, 0.2248], ["N", 1.0, 0.3333, 0.2248], ["H", 0.3333, 1.0, 0.2456], ["H", 0.1667, 0.1667, 0.2456], ["H", 0.3333, 0.5, 0.2456], ["H", 0.5, 0.8333, 0.2456], ["H", 0.6667, 0.6667, 0.2456], ["H", 0.6667, 0.1667, 0.2456], ["H", 0.8333, 0.5, 0.2456], ["H", 0.0, 0.8333, 0.2456], ["H", 1.0, 0.3333, 0.2456], ["O", 0.4171, 0.1062, 0.921], ["O", 0.5195, 0.0486, 0.6045], ["O", 0.8071, 0.4381, 0.9327], ["O", 0.4822, 0.0151, 0.9648], ["Ta", 0.7587, 0.1393, 0.7308], ["Si", 0.6751, 0.4441, 0.9446], ["Si", 0.323, 0.4888, 0.9523], ["Si", 0.637, 0.6016, 0.6879], ["O", 0.0951, 0.2433, 0.8027], ["O", 0.282, 0.3523, 0.6691], ["O", 0.0671, 0.3978, 0.6498], ["Si", 0.0026, 0.0989, 0.8191], ["O", 0.6144, 0.1601, 0.6585], ["O", 0.5628, 0.8504, 0.6517], ["O", 0.0223, 0.5412, 0.8481], ["O", 0.1511, 0.8372, 0.6099], ["Ta", 0.3705, 0.8838, 0.7377], ["Si", 0.2575, 0.8302, 0.8033], ["O", 0.3154, 0.6645, 0.8591], ["O", 0.03, 0.4695, 0.9119], ["O", 0.3148, 0.1298, 0.9664], ["O", 0.8125, 0.4613, 0.7148], ["O", 0.6948, 0.5468, 0.7543], ["O", 0.0392, 0.2396, 0.9194], ["O", 0.1747, 0.3856, 0.9651], ["Ta", 0.5475, 0.5041, 0.8289], ["O", 0.0037, 0.9673, 0.6099], ["O", 0.6593, 0.3514, 0.8752], ["O", 0.5799, 0.8939, 0.849], ["O", 0.6877, 0.0432, 0.6976], ["Si", 0.6526, 0.4841, 0.8871], ["O", 0.2344, 0.8757, 0.8771], ["O", 0.2448, 0.9371, 0.8236], ["O", 0.5981, 0.0348, 0.8903], ["O", 0.6654, 0.183, 0.8395], ["O", 0.8513, 0.0684, 0.7513], ["O", 0.176, 0.6814, 0.649], ["O", 0.3687, 0.9477, 0.6466], ["O", 0.645, 0.3313, 0.6093], ["O", 0.0386, 0.6839, 0.6968], ["O", 0.9141, 0.2974, 0.715], ["O", 0.1569, 0.3069, 0.6104], ["Si", 0.9974, 0.8271, 0.6208], ["O", 0.2665, 0.9746, 0.7268], ["O", 0.0087, 0.6954, 0.9211], ["O", 0.0649, 0.4884, 0.6032], ["O", 0.5146, 0.6594, 0.8276], ["Ta", 0.5152, 0.1762, 0.6283], ["O", 0.015, 0.0677, 0.9618], ["O", 0.5118, 0.6281, 0.7607], ["O", 0.3742, 0.7919, 0.813], ["O", 0.8622, 0.1932, 0.9624], ["Ta", 0.4092, 0.9795, 0.8949], ["O", 0.8495, 0.4704, 0.7927], ["O", 0.3331, 0.5412, 0.9208], ["O", 0.3319, 0.4593, 0.7214], ["Si", 0.1607, 0.0325, 0.7208], ["O", 0.0096, 0.8855, 0.8866], ["O", 0.3313, 0.693, 0.7406], ["O", 0.008, 0.54, 0.7485], ["O", 0.0681, 0.028, 0.7475], ["O", 0.718, 0.2621, 0.7531], ["Si", 0.4153, 0.7101, 0.9278], ["O", 0.8649, 0.2261, 0.882], ["O", 0.6333, 0.6887, 0.7146], ["O", 0.192, 0.4897, 0.8209], ["Ta", 0.3255, 0.3128, 0.6327], ["Si", 0.0289, 0.3453, 0.6186], ["Si", 0.3542, 0.5607, 0.7474], ["O", 0.4284, 0.1115, 0.8655], ["Si", 0.9184, 0.973, 0.7622], ["O", 0.261, 0.1958, 0.7108], ["O", 0.3726, 0.6635, 0.962], ["O", 0.5219, 0.4376, 0.6955], ["Si", 0.0136, 0.3313, 0.8969], ["O", 0.5448, 0.5048, 0.8676], ["O", 0.8164, 0.0029, 0.9248], ["Ta", 0.0034, 0.5067, 0.7112], ["O", 0.4545, 0.4541, 0.6117], ["O", 0.8815, 0.213, 0.6101], ["O", 0.8713, 0.6858, 0.6086], ["O", 0.4299, 0.2533, 0.6529], ["O", 0.8083, 0.6178, 0.8845], ["O", 0.5575, 0.0015, 0.7437], ["O", 0.5877, 0.2892, 0.9609], ["O", 0.8041, 0.6634, 0.6852], ["Si", 0.9746, 0.5431, 0.9328], ["Si", 0.7311, 0.843, 0.9349], ["O", 0.0349, 0.5668, 0.9633], ["O", 0.5248, 0.3161, 0.8287], ["Ta", 0.9328, 0.5981, 0.822], ["Si", 0.5631, 0.2397, 0.8517], ["Si", 0.6604, 0.6715, 0.7465], ["O", 0.4015, 0.877, 0.6982], ["O", 0.1685, 0.5373, 0.6916], ["Si", 0.2294, 0.3992, 0.8003], ["O", 0.364, 0.8117, 0.9164], ["Si", 0.9712, 0.7726, 0.6842], ["Si", 0.2648, 0.809, 0.6282], ["O", 0.3013, 0.8874, 0.773], ["O", 0.577, 0.7715, 0.9211], ["Ta", 0.1259, 0.9272, 0.8537], ["O", 0.9778, 0.7757, 0.8375], ["O", 0.4447, 0.4647, 0.9638], ["O", 0.1282, 0.3987, 0.8722], ["O", 0.7978, 0.8131, 0.7563], ["Si", 0.4467, 0.1301, 0.9532], ["O", 0.3321, 0.1667, 0.6087], ["O", 0.1015, 0.0769, 0.8409], ["O", 0.0971, 0.6951, 0.8014], ["Si", 0.1653, 0.5252, 0.8512], ["Si", 0.1963, 0.552, 0.6589], ["Ta", 0.8026, 0.4562, 0.7543], ["O", 0.5918, 0.6376, 0.6592], ["Si", 0.9379, 0.1303, 0.943], ["Si", 0.5171, 0.696, 0.6388], ["O", 0.7125, 0.827, 0.967], ["Si", 0.4472, 0.7525, 0.8374], ["O", 0.037, 0.9222, 0.7003], ["O", 0.3399, 0.7681, 0.6052], ["O", 0.5937, 0.4563, 0.9183], ["Ta", 0.7271, 0.082, 0.8594], ["O", 0.9396, 0.9822, 0.7949], ["O", 0.8693, 0.0848, 0.8362], ["O", 0.374, 0.4058, 0.808], ["Si", 0.9155, 0.7469, 0.9042], ["O", 0.8149, 0.7654, 0.9255], ["O", 0.013, 0.8221, 0.6531], ["O", 0.2411, 0.4615, 0.7699], ["O", 0.3485, 0.5918, 0.6453], ["O", 0.7387, 0.582, 0.8217], ["O", 0.72, 0.5547, 0.9689], ["Si", 0.3489, 0.3575, 0.6994], ["O", 0.5741, 0.728, 0.6079], ["Ta", 0.5335, 0.9734, 0.6718]]}, "structure_after_r2scan": {"lattice_angstrom": [[9.567, 5.524, 0.0], [-9.567, 5.524, 0.0], [0.0, 0.0, 49.053]], "sites_fractional": [["Ga", 0.0044, 0.4965, 0.5694], ["Ga", 0.1675, 0.8322, 0.5696], ["Ga", 0.999, 0.9958, 0.5731], ["Ga", 0.1684, 0.3314, 0.5703], ["Ga", 0.3322, 0.6751, 0.5729], ["Ga", 0.3325, 0.1634, 0.5706], ["Ga", 0.4994, 0.4988, 0.574], ["Ga", 0.6561, 0.8188, 0.5744], ["Ga", 0.5035, 0.9991, 0.5692], ["Ga", 0.6674, 0.332, 0.5717], ["Ga", 0.8372, 0.6648, 0.572], ["Ga", 0.8367, 0.1678, 0.5733], ["N", 0.1663, 0.6674, 0.5574], ["N", 0.3335, 0.9984, 0.558], ["N", 0.165, 0.163, 0.5588], ["N", 0.3346, 0.505, 0.5608], ["N", 0.503, 0.8324, 0.5581], ["N", 0.4994, 0.3333, 0.559], ["N", 0.6673, 0.6602, 0.5597], ["N", 0.8275, 0.9925, 0.562], ["N", 0.6738, 0.1697, 0.5582], ["N", 0.8355, 0.4974, 0.5593], ["N", 0.0014, 0.833, 0.5578], ["N", 0.0018, 0.3269, 0.557], ["Ga", 0.1672, 0.667, 0.5184], ["Ga", 0.3332, 0.9999, 0.5185], ["Ga", 0.1658, 0.1656, 0.519], ["Ga", 0.3341, 0.5015, 0.5199], ["Ga", 0.5009, 0.8329, 0.5189], ["Ga", 0.5002, 0.334, 0.5193], ["Ga", 0.6667, 0.6658, 0.5197], ["Ga", 0.8318, 0.9987, 0.5206], ["Ga", 0.6689, 0.168, 0.519], ["Ga", 0.8334, 0.4998, 0.5193], ["Ga", 0.0, 0.8334, 0.5188], ["Ga", 0.9997, 0.3318, 0.5183], ["N", 0.0, 0.5, 0.506], ["N", 0.1667, 0.8333, 0.506], ["N", 0.0, 0.0, 0.506], ["N", 0.1667, 0.3333, 0.506], ["N", 0.3333, 0.6667, 0.506], ["N", 0.3333, 0.1667, 0.506], ["N", 0.5, 0.5, 0.506], ["N", 0.6667, 0.8333, 0.506], ["N", 0.5, 0.0, 0.506], ["N", 0.6667, 0.3333, 0.506], ["N", 0.8333, 0.6667, 0.506], ["N", 0.8333, 0.1667, 0.506], ["Ga", 0.0, 0.5, 0.4661], ["Ga", 0.1667, 0.8333, 0.4661], ["Ga", 0.0, 0.0, 0.4661], ["Ga", 0.1667, 0.3333, 0.4661], ["Ga", 0.3333, 0.6667, 0.4661], ["Ga", 0.3333, 0.1667, 0.4661], ["Ga", 0.5, 0.5, 0.4661], ["Ga", 0.6667, 0.8333, 0.4661], ["Ga", 0.5, 0.0, 0.4661], ["Ga", 0.6667, 0.3333, 0.4661], ["Ga", 0.8333, 0.6667, 0.4661], ["Ga", 0.8333, 0.1667, 0.4661], ["N", 0.1667, 0.6667, 0.453], ["N", 0.3333, 1.0, 0.453], ["N", 0.1667, 0.1667, 0.453], ["N", 0.3333, 0.5, 0.453], ["N", 0.5, 0.8333, 0.453], ["N", 0.5, 0.3333, 0.453], ["N", 0.6667, 0.6667, 0.453], ["N", 0.8333, 1.0, 0.453], ["N", 0.6667, 0.1667, 0.453], ["N", 0.8333, 0.5, 0.453], ["N", 0.0, 0.8333, 0.453], ["N", 1.0, 0.3333, 0.453], ["Ga", 0.1667, 0.6667, 0.4131], ["Ga", 0.3333, 1.0, 0.4131], ["Ga", 0.1667, 0.1667, 0.4131], ["Ga", 0.3333, 0.5, 0.4131], ["Ga", 0.5, 0.8333, 0.4131], ["Ga", 0.5, 0.3333, 0.4131], ["Ga", 0.6667, 0.6667, 0.4131], ["Ga", 0.8333, 1.0, 0.4131], ["Ga", 0.6667, 0.1667, 0.4131], ["Ga", 0.8333, 0.5, 0.4131], ["Ga", 0.0, 0.8333, 0.4131], ["Ga", 1.0, 0.3333, 0.4131], ["N", 0.0, 0.5, 0.4001], ["N", 0.1667, 0.8333, 0.4001], ["N", 0.0, 0.0, 0.4001], ["N", 0.1667, 0.3333, 0.4001], ["N", 0.3333, 0.6667, 0.4001], ["N", 0.3333, 0.1667, 0.4001], ["N", 0.5, 0.5, 0.4001], ["N", 0.6667, 0.8333, 0.4001], ["N", 0.5, 0.0, 0.4001], ["N", 0.6667, 0.3333, 0.4001], ["N", 0.8333, 0.6667, 0.4001], ["N", 0.8333, 0.1667, 0.4001], ["Ga", 0.0, 0.5, 0.3602], ["Ga", 0.1667, 0.8333, 0.3602], ["Ga", 0.0, 0.0, 0.3602], ["Ga", 0.1667, 0.3333, 0.3602], ["Ga", 0.3333, 0.6667, 0.3602], ["Ga", 0.3333, 0.1667, 0.3602], ["Ga", 0.5, 0.5, 0.3602], ["Ga", 0.6667, 0.8333, 0.3602], ["Ga", 0.5, 0.0, 0.3602], ["Ga", 0.6667, 0.3333, 0.3602], ["Ga", 0.8333, 0.6667, 0.3602], ["Ga", 0.8333, 0.1667, 0.3602], ["N", 0.1667, 0.6667, 0.3471], ["N", 0.3333, 1.0, 0.3471], ["N", 0.1667, 0.1667, 0.3471], ["N", 0.3333, 0.5, 0.3471], ["N", 0.5, 0.8333, 0.3471], ["N", 0.5, 0.3333, 0.3471], ["N", 0.6667, 0.6667, 0.3471], ["N", 0.8333, 1.0, 0.3471], ["N", 0.6667, 0.1667, 0.3471], ["N", 0.8333, 0.5, 0.3471], ["N", 0.0, 0.8333, 0.3471], ["N", 1.0, 0.3333, 0.3471], ["H", 0.3333, 1.0, 0.3264], ["H", 0.1667, 0.1667, 0.3264], ["H", 0.3333, 0.5, 0.3264], ["H", 0.5, 0.8333, 0.3264], ["H", 0.6667, 0.6667, 0.3264], ["H", 0.6667, 0.1667, 0.3264], ["H", 0.8333, 0.5, 0.3264], ["H", 0.0, 0.8333, 0.3264], ["H", 1.0, 0.3333, 0.3264], ["Ga", 0.0028, 0.5023, 0.998], ["Ga", 0.1647, 0.8342, 0.0051], ["Ga", 0.9981, 0.0093, 0.997], ["Ga", 0.1661, 0.3375, 0.001], ["Ga", 0.3402, 0.6711, 0.0004], ["Ga", 0.3277, 0.167, 0.0018], ["Ga", 0.4991, 0.4996, 0.9999], ["Ga", 0.6716, 0.8351, 0.0014], ["Ga", 0.5, 0.0014, 0.0012], ["Ga", 0.6614, 0.3319, 0.0009], ["Ga", 0.8194, 0.6547, 0.9987], ["Ga", 0.8363, 0.1703, 0.9988], ["N", 0.1711, 0.6695, 0.0126], ["N", 0.3307, 0.999, 0.0148], ["N", 0.1638, 0.169, 0.0135], ["N", 0.3349, 0.5048, 0.0142], ["N", 0.5035, 0.837, 0.0129], ["N", 0.4978, 0.3332, 0.0138], ["N", 0.6633, 0.6646, 0.0142], ["N", 0.835, 0.0047, 0.0136], ["N", 0.6684, 0.1691, 0.0127], ["N", 0.8341, 0.4966, 0.0127], ["N", 0.9928, 0.8319, 0.0094], ["N", 0.9999, 0.3382, 0.0131], ["Ga", 0.1672, 0.6652, 0.0531], ["Ga", 0.3342, 0.0008, 0.054], ["Ga", 0.1658, 0.167, 0.0529], ["Ga", 0.3338, 0.5004, 0.0532], ["Ga", 0.5007, 0.8336, 0.0529], ["Ga", 0.5, 0.334, 0.0532], ["Ga", 0.6656, 0.6658, 0.0531], ["Ga", 0.834, 0.0014, 0.0527], ["Ga", 0.6682, 0.1676, 0.0526], ["Ga", 0.8338, 0.4992, 0.0525], ["Ga", 0.9967, 0.8335, 0.0522], ["Ga", 0.9996, 0.3339, 0.0525], ["N", 0.0, 0.5, 0.066], ["N", 0.1667, 0.8333, 0.066], ["N", 0.0, 0.0, 0.066], ["N", 0.1667, 0.3333, 0.066], ["N", 0.3333, 0.6667, 0.066], ["N", 0.3333, 0.1667, 0.066], ["N", 0.5, 0.5, 0.066], ["N", 0.6667, 0.8333, 0.066], ["N", 0.5, 0.0, 0.066], ["N", 0.6667, 0.3333, 0.066], ["N", 0.8333, 0.6667, 0.066], ["N", 0.8333, 0.1667, 0.066], ["Ga", 0.0, 0.5, 0.1059], ["Ga", 0.1667, 0.8333, 0.1059], ["Ga", 0.0, 0.0, 0.1059], ["Ga", 0.1667, 0.3333, 0.1059], ["Ga", 0.3333, 0.6667, 0.1059], ["Ga", 0.3333, 0.1667, 0.1059], ["Ga", 0.5, 0.5, 0.1059], ["Ga", 0.6667, 0.8333, 0.1059], ["Ga", 0.5, 0.0, 0.1059], ["Ga", 0.6667, 0.3333, 0.1059], ["Ga", 0.8333, 0.6667, 0.1059], ["Ga", 0.8333, 0.1667, 0.1059], ["N", 0.1667, 0.6667, 0.1189], ["N", 0.3333, 1.0, 0.1189], ["N", 0.1667, 0.1667, 0.1189], ["N", 0.3333, 0.5, 0.1189], ["N", 0.5, 0.8333, 0.1189], ["N", 0.5, 0.3333, 0.1189], ["N", 0.6667, 0.6667, 0.1189], ["N", 0.8333, 1.0, 0.1189], ["N", 0.6667, 0.1667, 0.1189], ["N", 0.8333, 0.5, 0.1189], ["N", 0.0, 0.8333, 0.1189], ["N", 1.0, 0.3333, 0.1189], ["Ga", 0.1667, 0.6667, 0.1588], ["Ga", 0.3333, 1.0, 0.1588], ["Ga", 0.1667, 0.1667, 0.1588], ["Ga", 0.3333, 0.5, 0.1588], ["Ga", 0.5, 0.8333, 0.1588], ["Ga", 0.5, 0.3333, 0.1588], ["Ga", 0.6667, 0.6667, 0.1588], ["Ga", 0.8333, 1.0, 0.1588], ["Ga", 0.6667, 0.1667, 0.1588], ["Ga", 0.8333, 0.5, 0.1588], ["Ga", 0.0, 0.8333, 0.1588], ["Ga", 1.0, 0.3333, 0.1588], ["N", 0.0, 0.5, 0.1719], ["N", 0.1667, 0.8333, 0.1719], ["N", 0.0, 0.0, 0.1719], ["N", 0.1667, 0.3333, 0.1719], ["N", 0.3333, 0.6667, 0.1719], ["N", 0.3333, 0.1667, 0.1719], ["N", 0.5, 0.5, 0.1719], ["N", 0.6667, 0.8333, 0.1719], ["N", 0.5, 0.0, 0.1719], ["N", 0.6667, 0.3333, 0.1719], ["N", 0.8333, 0.6667, 0.1719], ["N", 0.8333, 0.1667, 0.1719], ["Ga", 0.0, 0.5, 0.2118], ["Ga", 0.1667, 0.8333, 0.2118], ["Ga", 0.0, 0.0, 0.2118], ["Ga", 0.1667, 0.3333, 0.2118], ["Ga", 0.3333, 0.6667, 0.2118], ["Ga", 0.3333, 0.1667, 0.2118], ["Ga", 0.5, 0.5, 0.2118], ["Ga", 0.6667, 0.8333, 0.2118], ["Ga", 0.5, 0.0, 0.2118], ["Ga", 0.6667, 0.3333, 0.2118], ["Ga", 0.8333, 0.6667, 0.2118], ["Ga", 0.8333, 0.1667, 0.2118], ["N", 0.1667, 0.6667, 0.2248], ["N", 0.3333, 1.0, 0.2248], ["N", 0.1667, 0.1667, 0.2248], ["N", 0.3333, 0.5, 0.2248], ["N", 0.5, 0.8333, 0.2248], ["N", 0.5, 0.3333, 0.2248], ["N", 0.6667, 0.6667, 0.2248], ["N", 0.8333, 1.0, 0.2248], ["N", 0.6667, 0.1667, 0.2248], ["N", 0.8333, 0.5, 0.2248], ["N", 0.0, 0.8333, 0.2248], ["N", 1.0, 0.3333, 0.2248], ["H", 0.3333, 1.0, 0.2456], ["H", 0.1667, 0.1667, 0.2456], ["H", 0.3333, 0.5, 0.2456], ["H", 0.5, 0.8333, 0.2456], ["H", 0.6667, 0.6667, 0.2456], ["H", 0.6667, 0.1667, 0.2456], ["H", 0.8333, 0.5, 0.2456], ["H", 0.0, 0.8333, 0.2456], ["H", 1.0, 0.3333, 0.2456], ["O", 0.4295, 0.111, 0.9204], ["O", 0.5186, 0.0482, 0.6043], ["O", 0.807, 0.435, 0.9318], ["O", 0.4862, 0.0166, 0.9647], ["Ta", 0.7667, 0.1333, 0.73], ["Si", 0.6775, 0.4439, 0.9443], ["Si", 0.3247, 0.4869, 0.9523], ["Si", 0.6409, 0.5978, 0.6873], ["O", 0.102, 0.2354, 0.8013], ["O", 0.2852, 0.3509, 0.6692], ["O", 0.0696, 0.3959, 0.6498], ["Si", 0.0085, 0.0923, 0.8181], ["O", 0.6166, 0.1582, 0.6583], ["O", 0.5683, 0.8471, 0.6513], ["O", 0.0307, 0.5326, 0.8469], ["O", 0.1531, 0.8352, 0.6097], ["Ta", 0.3776, 0.8792, 0.7375], ["Si", 0.2645, 0.8223, 0.8027], ["O", 0.3223, 0.6605, 0.8588], ["O", 0.0298, 0.4655, 0.9113], ["O", 0.3189, 0.1307, 0.9657], ["O", 0.8168, 0.4533, 0.7131], ["O", 0.6979, 0.5395, 0.7521], ["O", 0.0408, 0.2359, 0.9197], ["O", 0.1765, 0.3827, 0.965], ["Ta", 0.5541, 0.4956, 0.8277], ["O", 0.0084, 0.968, 0.6098], ["O", 0.6622, 0.344, 0.8755], ["O", 0.5867, 0.8882, 0.8476], ["O", 0.6943, 0.042, 0.6967], ["Si", 0.6523, 0.4764, 0.8868], ["O", 0.2369, 0.8738, 0.8782], ["O", 0.2502, 0.9248, 0.824], ["O", 0.6017, 0.0256, 0.8895], ["O", 0.674, 0.1777, 0.8393], ["O", 0.8593, 0.0611, 0.7503], ["O", 0.1766, 0.6768, 0.6484], ["O", 0.3708, 0.9432, 0.6466], ["O", 0.6478, 0.332, 0.6093], ["O", 0.0433, 0.6805, 0.6961], ["O", 0.9223, 0.2927, 0.7147], ["O", 0.1576, 0.3066, 0.61], ["Si", 0.0006, 0.827, 0.6207], ["O", 0.2743, 0.9705, 0.7261], ["O", 0.0083, 0.6914, 0.9204], ["O", 0.062, 0.4863, 0.6035], ["O", 0.5186, 0.6499, 0.827], ["Ta", 0.519, 0.1773, 0.6284], ["O", 0.0112, 0.0597, 0.9615], ["O", 0.5196, 0.6259, 0.7602], ["O", 0.3788, 0.7801, 0.8119], ["O", 0.8621, 0.1889, 0.9622], ["Ta", 0.4157, 0.9783, 0.8949], ["O", 0.8551, 0.4642, 0.7912], ["O", 0.3339, 0.5377, 0.9207], ["O", 0.338, 0.4549, 0.7215], ["Si", 0.1681, 0.0283, 0.7206], ["O", 0.0067, 0.8786, 0.8852], ["O", 0.336, 0.6876, 0.7402], ["O", 0.0116, 0.5374, 0.7473], ["O", 0.0768, 0.0215, 0.7476], ["O", 0.7216, 0.2553, 0.7515], ["Si", 0.4172, 0.7068, 0.9275], ["O", 0.8697, 0.2215, 0.8816], ["O", 0.636, 0.6856, 0.7136], ["O", 0.2037, 0.4784, 0.8216], ["Ta", 0.3255, 0.3102, 0.6325], ["Si", 0.0294, 0.344, 0.6187], ["Si", 0.361, 0.557, 0.7473], ["O", 0.4349, 0.1041, 0.8646], ["Si", 0.9251, 0.9659, 0.7615], ["O", 0.2671, 0.1912, 0.7103], ["O", 0.3748, 0.6612, 0.9617], ["O", 0.5268, 0.4338, 0.695], ["Si", 0.0167, 0.3273, 0.8969], ["O", 0.5457, 0.4942, 0.8664], ["O", 0.8153, 0.0006, 0.9242], ["Ta", 0.0078, 0.5019, 0.7103], ["O", 0.454, 0.4511, 0.6114], ["O", 0.8823, 0.2115, 0.61], ["O", 0.8729, 0.6871, 0.6085], ["O", 0.433, 0.2537, 0.6526], ["O", 0.8061, 0.6122, 0.8845], ["O", 0.5649, 0.9939, 0.743], ["O", 0.5916, 0.2908, 0.9612], ["O", 0.8084, 0.6613, 0.6846], ["Si", 0.9745, 0.5394, 0.9321], ["Si", 0.7304, 0.8402, 0.9342], ["O", 0.0334, 0.5618, 0.9628], ["O", 0.5344, 0.3092, 0.8281], ["Ta", 0.941, 0.5898, 0.8209], ["Si", 0.5712, 0.2338, 0.8514], ["Si", 0.6663, 0.6667, 0.7454], ["O", 0.4095, 0.8732, 0.6978], ["O", 0.1774, 0.5371, 0.6912], ["Si", 0.2376, 0.3909, 0.7997], ["O", 0.367, 0.8104, 0.917], ["Si", 0.9759, 0.7699, 0.684], ["Si", 0.2668, 0.8062, 0.6281], ["O", 0.3109, 0.8864, 0.7729], ["O", 0.5776, 0.7648, 0.9198], ["Ta", 0.1302, 0.9198, 0.8534], ["O", 0.985, 0.7646, 0.8371], ["O", 0.4472, 0.4638, 0.9638], ["O", 0.1353, 0.3943, 0.873], ["O", 0.8071, 0.8058, 0.7549], ["Si", 0.4519, 0.1316, 0.9528], ["O", 0.3321, 0.1648, 0.6087], ["O", 0.1074, 0.0687, 0.8395], ["O", 0.104, 0.6871, 0.8001], ["Si", 0.1737, 0.5181, 0.8512], ["Si", 0.2006, 0.5502, 0.6586], ["Ta", 0.8059, 0.449, 0.753], ["O", 0.5941, 0.6311, 0.6583], ["Si", 0.9371, 0.1258, 0.9429], ["Si", 0.5207, 0.6925, 0.6384], ["O", 0.7052, 0.8264, 0.9662], ["Si", 0.4536, 0.7448, 0.8367], ["O", 0.0429, 0.919, 0.7002], ["O", 0.3418, 0.7658, 0.605], ["O", 0.5926, 0.4506, 0.918], ["Ta", 0.7339, 0.0746, 0.8589], ["O", 0.9425, 0.9739, 0.7943], ["O", 0.8777, 0.0826, 0.8354], ["O", 0.3826, 0.3955, 0.8062], ["Si", 0.9145, 0.7427, 0.9036], ["O", 0.8178, 0.7661, 0.9251], ["O", 0.0165, 0.8216, 0.6529], ["O", 0.2482, 0.4592, 0.77], ["O", 0.3516, 0.5895, 0.6446], ["O", 0.7453, 0.5746, 0.8208], ["O", 0.7272, 0.5594, 0.9676], ["Si", 0.3538, 0.3538, 0.6992], ["O", 0.5757, 0.7246, 0.6074], ["Ta", 0.5378, 0.9701, 0.6712]]}, "definitions": "The barrier for holes is the channel's valence edge less the insulator's, and that for electrons is the insulator's conduction edge less the channel's. By our own rule, the glass's valence edge passes over one filled level for every 20 anions, which in oxides usually puts it 0.2 to 0.7 eV under the highest, and with nitrogen can put it further. Its conduction edge passes over up to as many empty levels that are spread over fewer than ten atoms.", "run_times": ["r²SCAN and HSE06 on the channel's crystal (4 atoms): 11 s on 16 vCPUs (Intel Xeon).", "melt, quench and vibrations of the glass with PET-MAD, 6 runs (107 atoms): 2,480 to 3,565 s each on 4 vCPUs (AMD EPYC).", "r²SCAN relaxation of the glass in the DFT code, 6 runs (107 atoms): 156 to 542 s each on 16 vCPUs (Intel Xeon).", "levels of the glass in the DFT code, once with HSE06 and twice with dielectric-dependent PBE0, 6 runs (107 atoms): 221 to 719 s each on 16 vCPUs (AMD EPYC, Intel Xeon).", "melt and quench of the insulator on the channel with PET-MAD, 10 runs (303 atoms): 1,310 to 4,990 s each on 16 vCPUs (AMD EPYC).", "r²SCAN relaxation of the stack in the DFT code, 10 runs (393 atoms): 398 to 1,501 s each on 16 vCPUs (AMD EPYC, Intel Xeon)."]}